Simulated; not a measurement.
{"formula": "TiGeTe6", "space_group": "C2/m", "property": "point defect", "of": {"defect": "interstitial H"}, "method": {"name": "HSE06 supercell at one k-point, with the atoms held where r²SCAN+rVV10 left them after a search in PBEsol, and corrected for its size", "program": "VASP 6.6.1, with our DFT code for the band gap and the permittivities, our DFT code for the step to the valence-band top, and pydefect 0.10.1 for the correction", "known_error": "Hydrogen's levels were 0.09 eV from measured ones on average in eight semiconductors. Any check of this hybrid's levels against measurement, here or in the notes, used r²SCAN's step from the supercell's highest filled level to the valence-band top. None was repeated with the hybrid's own step, which is used here. That step is calculated in our DFT code, and is taken to be the same in VASP."}, "notes": ["Only its likeliest places were calculated, so a lower one may have been missed. Only the nearest neighbours are listed, so longer bonds may be left out."], "caution": "Some of these results are doubtful; see the notes after them.", "structure": {"cell": {"a": 14.289, "b": 3.916, "c": 17.631, "beta": 104.96}, "sites": [["Ti", "4i", 0.2357, 0, 0.2598], ["Ge", "4i", 0.2203, 0, 0.4066], ["Te", "4i", 0.0893, 0, 0.1163], ["Te", "4i", 0.1281, 0, 0.6545], ["Te", "4i", 0.1831, 0, 0.8202], ["Te", "4i", 0.3456, 0, 0.9812], ["Te", "4i", 0.3746, 0, 0.5361], ["Te", "4i", 0.4149, 0, 0.7459]], "relaxed_in": "r²SCAN+rVV10", "starting_structure": "a calculated one from the Materials Project"}, "values": {"host_band_gap_eV": 0.56, "stable_charges": [1, -1], "further_charges_may_be_stable": true, "transition_levels": [{"charges": "+1/-1", "above_valence_band_eV": 0.47, "below_conduction_band_eV": 0.09}]}, "ground_state": {"method": "r²SCAN+rVV10", "program": "our DFT code", "energy_above_hull_meV_per_atom": 0, "magnetic_order": "none"}, "notes_on_the_results": {"notes": ["Charges from +1 to −1 were calculated, in a supercell of 80 atoms whose images lie 12.1 Å apart. There, at one mean-value k-point, away from Γ, VASP relaxed 13 defect structures with PBEsol, and then, with r²SCAN+rVV10, the best at each charge that the defect held. A relaxation stops, often at its first step in the second functional, once it is predicted to gain under 4 meV more in the first or 8 meV in the second, and that gain is counted. One that runs out of steps may have up to 50 meV left. The size correction (after Kumagai and Oba) uses a static permittivity of 9 to 66 by axis, from our DFT code's perturbation theory with r²SCAN. That functional gives this crystal a direct gap of only 0.53 eV, so the permittivity is a rough one, from a coarse k-mesh that avoids the points of high symmetry.", "VASP then ran HSE06 on three of the defect's structures and on the perfect cell, with the atoms held. Those are the states that were stable in r²SCAN or might become so, and the hybrid hasn't tested any other charge. The valence-band top is the perfect cell's highest level, moved by HSE06's own step from its k-point to the true top, and the gap of 0.6 eV is HSE06's by our DFT code. These values leave out spin–orbit coupling, which narrows the ground state's gap by 0.05 eV. The step from the perfect cell's highest filled level to the valence-band top is 0.09 eV, by two HSE06 runs in our DFT code on r²SCAN+rVV10's structures: the perfect supercell at its one k-point, and the crystal's own cell on a k-mesh. Having only one k-point shifts that level, usually downwards through the exact exchange, and counting the step from it cancels that error.", "As the Fermi level rises through the gap, the defect's charge goes from +1 to −1. (+1/−1) lies 0.47 eV above the valence-band top and 0.09 eV below the conduction-band bottom. It takes more than one electron at once, but there the charge 0 lies 0.09 eV higher by a hydrogen-like estimate, so near that a negative U isn't shown.", "Counting from the valence-band top, the study from r²SCAN+rVV10's energies, in the same gap, has (+1/−1) at 0.40 eV.", "At a charge of +1, it has 1 Te at 1.67 Å. At a charge of −1, it has 2 Te at 1.78 to 2.05 Å.", "The level (+1/−1) lies so near the conduction-band bottom that the charge −1 may not be stable.", "The remaining notes are on the crystal's structure and ground state.", "In r²SCAN+rVV10, a gap as narrow as this crystal's is often half the real one, or less."]}, "run_times": {"this_property": ["Our DFT code, r²SCAN single point (16 atoms, 24 k-points): 12 s on 4 vCPUs (AMD EPYC).", "Our DFT code, r²SCAN single point (16 atoms, 90 k-points): 7 s on 16 vCPUs (AMD EPYC).", "Our DFT code, r²SCAN single point with band energies, 4 runs (16 atoms, 60 k-points): from 11 s (bands at 11 k-points) to 37 s (bands at 88 k-points) on 16 vCPUs (AMD EPYC), summing to 91 s.", "Our DFT code, HSE06 single point with band energies (16 atoms, 40 k-points, bands at 9 k-points): 6.9 min on 32 vCPUs (AMD EPYC).", "Our DFT code, HSE06 single point (16 atoms, 40 k-points): 4.3 min on 32 vCPUs (AMD EPYC).", "Our DFT code, r²SCAN single point with band energies (16 atoms, 48 k-points, bands at 4 k-points): 25 s on 4 vCPUs (AMD EPYC).", "Our DFT code, r²SCAN DFPT permittivity and Born charges with their ground state (16 atoms, 24 k-points): 7.0 min on 16 vCPUs (AMD EPYC).", "Our DFT code, r²SCAN DFPT Γ-point phonons with their ground state (16 atoms, 24 k-points): 36 min on 16 vCPUs (AMD EPYC).", "pydefect, finite-size charge corrections, 15 runs: 2 to 4 s each on 4 vCPUs, summing to 42 s.", "Our DFT code, HSE06 single point of the perfect supercell for the step to the valence-band top (80 atoms, 1 k-point): 42 s on 16 vCPUs (Intel Xeon).", "Our DFT code, HSE06 single point with band edges for the step to the valence-band top (16 atoms, 56 k-points): 36 s on 16 vCPUs (Intel Xeon).", "Its runs, timed or not, include those on the perfect crystal, and the semilocal search for the defect's structures."]}}